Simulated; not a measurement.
{"formula": "Co5RuTe12", "space_group": "C2/m", "property": "magnetic ground state among collinear orders", "method": {"name": "r²SCAN+rVV10", "program": "dft", "known_error": "On metals of V to Ni other than oxides and halides in our tests, it told rightly whether a magnet has a net moment or is an antiferromagnet in 82 of 96, made strong magnets' net moments 14% too large on average, and gave moments to 13 of 22 that have no magnetic order. Its competing phases and elements may have used any of our builds. Put on one zero, their energies agreed within 0.13 meV per atom in nine of ten, but about one magnetic run in fifty ended in another state."}, "notes": ["The values leave out spin–orbit coupling."], "values": {"magnetic_order": "none", "kind_of_order_is_decided_in_this_method": true, "net_moment_μB_per_formula_unit": 0.0}, "structure": {"cell": {"a": 6.444, "b": 11.15, "c": 11.867, "beta": 100.36}, "sites": [["Co", "2a", 0, 0, 0], ["Co", "4g", 0, 0.3323, 0], ["Co", "4h", 0, 0.1669, 0.5], ["Ru", "2d", 0, 0.5, 0.5], ["Te", "4i", 0.1162, 0, 0.3794], ["Te", "4i", 0.2958, 0, 0.8849], ["Te", "8j", 0.1322, 0.3282, 0.3793], ["Te", "8j", 0.2056, 0.1663, 0.116]], "relaxed_in": "r²SCAN+rVV10", "starting_structure": "a calculated one from the Alexandria database"}, "ground_state": {"method": "r²SCAN+rVV10", "program": "dft", "energy_above_hull_meV_per_atom": 87}, "notes_on_the_results": {"notes": ["No lower state came from starting with parallel or opposed spins."]}}